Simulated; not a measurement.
{"material": "amorphous SiO₂/largely crystalline HfO₂ with an oxide layer of 75% Nb and 25% Ga", "family": "dipole layers between amorphous silica and largely crystalline hafnia", "design": {"dopant": "Ga", "codopant": "Nb", "share": 75}, "added_cations_1e14_per_cm2": {"Ga": 1.81, "Nb": 5.44}, "method": "Learned potentials made this structure. NEP89 quenched the two films, and PET-MAD relaxed them, and then, with every mass set to 25 u, melted the middle of the stack at 5000 K, held it at 3200 K for 4.5 ps, cooled it to 1400 K in 9 ps and then to 100 K, and relaxed it. r²SCAN at 500 eV (PAW, Γ point, dipole correction) then relaxed it for up to 12 steps, towards 0.12 eV/Å. Atoms tagged 0 stayed where the potentials put them, and those tagged 2 moved as one body. The undoped stacks' and crystalline oxides' values were calculated beforehand in the DFT code, with the same PAW files. A threshold shift is the vacuum step of a blank, which is the same stack with a layer of HfO₂, less this stack's.", "check_against_measurements": "This method missed its check: for six elements, differences between mean shifts were 0.32 V off, where 0.25 was allowed and predicting no change gives 0.44. That supports a large change's direction, and not its size. The other quantities are unchecked. No measured shift was compared for Ga. No measured shift was compared for Nb.", "limits": "There is no silicon channel, gate metal or fixed charge, and the layer was put at the interface by hand. The potentials have no explicit long-range electrostatics. PET-MAD's energies favour large dipoles more than r²SCAN's do, so it probably exaggerates differences between layers. The slab's free faces can set its gap. The melt's height is fixed by an assumed volume for each oxide, which the added thickness mostly repeats.", "note": "This is one small glass. Its step scatters from glass to glass by 0.6 to 1.2 V, depending on the layer, so only the mean of many is a prediction. A state's shares are as the DFT code divides it among the atoms, and another division would give other shares.", "zero_of_the_shifts": "The blank only adds HfO₂ to HfO₂, which should shift nothing, yet its vacuum step lies 0.26 ± 0.05 V from that of the stack with no layer, for an unknown cause. So the zero of these shifts is unsure by about that much, and those from the blank were mostly more negative than the measured ones. This layer's mean shift is negative from the blank and positive from the stack with no layer, so the calculation doesn't show which way it moves a threshold.", "threshold_shift_of_all_cells_V": {"mean": -0.053, "standard_error": 0.064, "cells": 125, "mean_from_the_stack_with_no_layer": 0.201}, "r2SCAN": {"vacuum_step_hafnia_less_silica_eV": -1.495, "slab_gap_eV": 3.112, "highest_filled_state_shares": {"Si": 0.0, "O": 0.96, "Hf": 0.03, "Nb": 0.01, "Ga": 0.0}, "lowest_empty_state_shares": {"Si": 0.01, "O": 0.36, "Hf": 0.02, "Nb": 0.61, "Ga": 0.0}, "threshold_shift_V": -0.013, "largest_force_left_eV_per_angstrom": 0.203, "dopants": {"Ga": {"effective_coordination_number": 4.41, "oxygen_bond_angstrom": 1.887, "share_of_its_oxygens_on_Si": 0.22, "share_of_its_oxygens_on_Hf": 0.78}, "Nb": {"effective_coordination_number": 5.15, "oxygen_bond_angstrom": 1.949, "share_of_its_oxygens_on_Si": 0.22, "share_of_its_oxygens_on_Hf": 0.7}}, "Si_O_Si_bridges": 43, "oxygens_on_one_Si": 10, "O_O_bonds": 0}, "structure_from_the_learned_potentials": {"cell_angstrom": [10.5, 10.5, 29.0], "elements": "Si O O O O O O Si O Si O O Si O Si Si O O O O O O O Si O Si Si Si O Si O O Si O Si O O O Si Si O O O O O O Si Si O O O O O O Si Si O O O O O Si Si O O O O Si O Si O Si O Hf Hf O Hf Hf Hf O O Hf Hf O O Hf Hf O Hf O O O O O O O Hf O Hf Hf O O O Hf O O O O O O Hf O O Hf O O O Hf O O O Hf O O O Hf O Hf O O O O O O O Hf Hf O Hf Hf O O O O Nb O O O O Nb O Nb O O O O Ga Nb Nb Nb Ga O O O O O O O O O", "tags": "00010101010100010110011010101001110000010110100111100011001011001011111012222121222122121121212221111221221122111111122222211221112121211221211111111111111111111111111111", "positions_angstrom": [[4.192, 7.309, 6.17], [10.113, 2.678, 6.846], [5.676, 0.878, 5.048], [6.055, 0.36, 14.314], [7.445, 2.252, 6.553], [4.385, 5.173, 12.038], [2.158, 2.069, 6.324], [5.329, 4.373, 13.079], [2.629, 6.923, 5.942], [1.329, 2.312, 12.476], [1.363, 6.406, 8.27], [2.598, 5.953, 10.471], [7.486, 5.762, 8.504], [6.693, 7.176, 8.391], [5.198, 10.013, 5.867], [9.032, 0.207, 9.544], [8.448, 8.192, 6.303], [7.711, 5.276, 10.049], [7.568, 6.493, 12.476], [10.499, 6.681, 5.903], [5.989, 3.708, 5.18], [3.72, 3.486, 10.011], [0.8, 7.932, 10.203], [3.377, 1.341, 7.12], [0.468, 9.708, 12.014], [1.363, 6.176, 6.642], [9.718, 0.221, 12.439], [5.959, 2.256, 5.93], [2.651, 9.739, 10.506], [1.162, 3.162, 7.006], [6.44, 9.789, 6.888], [9.172, 4.542, 12.285], [1.212, 6.43, 9.831], [0.158, 10.404, 9.486], [8.837, 1.728, 7.15], [5.156, 6.067, 5.81], [8.263, 9.516, 8.706], [6.666, 4.734, 7.55], [5.213, 7.354, 9.008], [0.174, 5.096, 12.075], [4.788, 8.552, 5.264], [4.825, 9.879, 12.209], [4.957, 5.819, 9.543], [4.737, 2.256, 7.03], [8.683, 0.205, 11.139], [1.644, 3.34, 8.561], [6.424, 5.077, 5.956], [3.854, 8.984, 11.281], [9.144, 10.259, 13.853], [2.227, 1.708, 13.667], [1.22, 3.955, 12.552], [8.926, 6.031, 7.821], [8.643, 1.626, 8.758], [3.774, 10.405, 6.536], [5.114, 9.674, 13.788], [7.781, 5.056, 11.649], [4.245, 7.67, 7.767], [7.83, 5.786, 5.455], [4.898, 8.355, 10.213], [1.404, 4.589, 6.319], [0.467, 6.523, 12.838], [1.048, 9.488, 10.5], [8.938, 6.659, 6.31], [8.978, 0.225, 6.538], [10.323, 1.719, 12.535], [2.813, 1.052, 8.617], [0.15, 5.407, 10.477], [2.535, 2.42, 9.573], [1.861, 1.953, 10.959], [3.916, 5.036, 10.499], [6.665, 4.035, 12.197], [8.029, 9.513, 7.096], [0.528, 4.367, 20.333], [9.401, 1.421, 23.526], [4.153, 9.255, 22.425], [0.654, 7.816, 23.949], [5.902, 1.42, 23.526], [9.658, 9.856, 15.758], [9.401, 6.671, 23.524], [7.802, 0.069, 16.381], [2.403, 8.138, 22.132], [7.651, 9.258, 22.428], [2.403, 6.668, 23.522], [4.398, 1.471, 20.078], [0.649, 5.375, 23.891], [0.652, 4.004, 22.423], [8.892, 7.347, 19.954], [7.647, 5.377, 23.898], [2.247, 5.358, 19.8], [2.126, 4.066, 18.245], [7.653, 2.57, 23.952], [9.06, 5.651, 18.529], [5.902, 2.89, 22.136], [7.739, 1.1, 19.693], [7.653, 7.819, 23.952], [4.152, 7.816, 23.95], [7.651, 4.007, 22.426], [4.222, 6.371, 16.553], [6.113, 2.289, 19.61], [7.441, 9.907, 18.38], [0.672, 9.732, 20.276], [2.402, 2.888, 22.131], [4.15, 2.567, 23.95], [2.486, 10.377, 15.84], [7.647, 0.128, 23.9], [9.39, 0.168, 21.941], [0.178, 5.577, 16.365], [3.072, 9.099, 19.469], [0.655, 2.566, 23.95], [2.398, 0.164, 21.94], [1.175, 8.535, 18.605], [7.494, 5.837, 15.998], [2.43, 0.861, 17.792], [2.329, 5.286, 16.497], [6.504, 3.074, 15.857], [5.839, 3.965, 18.321], [9.72, 10.214, 18.224], [0.653, 9.254, 22.424], [9.401, 8.142, 22.137], [5.897, 0.167, 21.94], [0.649, 0.125, 23.893], [4.152, 4.005, 22.423], [2.399, 5.413, 21.939], [7.992, 9.142, 20.287], [7.575, 3.829, 20.27], [5.902, 6.668, 23.525], [5.896, 5.416, 21.938], [2.709, 0.572, 19.83], [8.318, 7.966, 18.071], [1.083, 1.759, 19.73], [4.153, 0.125, 23.896], [2.348, 6.451, 14.757], [5.903, 8.141, 22.137], [4.065, 4.09, 16.077], [9.39, 5.417, 21.939], [4.232, 7.821, 18.092], [9.801, 0.791, 19.865], [9.402, 2.892, 22.137], [2.402, 1.418, 23.523], [1.077, 2.365, 17.568], [4.152, 5.374, 23.895], [4.207, 6.672, 19.844], [7.212, 6.508, 20.356], [0.457, 7.146, 19.837], [7.197, 6.912, 14.266], [3.718, 9.412, 14.532], [2.223, 6.636, 18.173], [5.69, 9.082, 18.062], [8.707, 7.749, 15.085], [1.759, 7.708, 13.637], [5.801, 5.402, 14.32], [5.749, 5.501, 19.791], [3.081, 7.94, 12.285], [0.006, 8.17, 16.871], [2.697, 8.841, 17.02], [4.597, 3.093, 13.62], [3.283, 2.742, 14.84], [9.257, 6.628, 16.823], [5.66, 4.987, 16.597], [6.092, 1.329, 15.991], [9.347, 4.087, 19.469], [0.559, 0.762, 16.09], [1.739, 3.346, 15.849], [4.197, 4.25, 20.332], [1.079, 9.113, 14.677], [5.977, 6.35, 18.07], [4.105, 1.288, 15.807], [9.704, 2.628, 18.394], [6.044, 1.184, 17.886], [6.021, 8.296, 14.094]]}, "structure_after_r2SCAN": {"cell_angstrom": [10.5, 10.5, 29.0], "elements": "Si O O O O O O Si O Si O O Si O Si Si O O O O O O O Si O Si Si Si O Si O O Si O Si O O O Si Si O O O O O O Si Si O O O O O O Si Si O O O O O Si Si O O O O Si O Si O Si O Hf Hf O Hf Hf Hf O O Hf Hf O O Hf Hf O Hf O O O O O O O Hf O Hf Hf O O O Hf O O O O O O Hf O O Hf O O O Hf O O O Hf O O O Hf O Hf O O O O O O O Hf Hf O Hf Hf O O O O Nb O O O O Nb O Nb O O O O Ga Nb Nb Nb Ga O O O O O O O O O", "tags": "00010101010100010110011010101001110000010110100111100011001011001011111012222121222122121121212221111221221122111111122222211221112121211221211111111111111111111111111111", "positions_angstrom": [[4.192, 7.309, 6.17], [10.113, 2.678, 6.846], [5.676, 0.878, 5.048], [5.827, 0.401, 14.193], [7.445, 2.252, 6.553], [4.343, 5.212, 11.982], [2.158, 2.069, 6.324], [5.229, 4.348, 13.009], [2.629, 6.923, 5.942], [1.238, 2.309, 12.425], [1.363, 6.406, 8.27], [2.53, 5.931, 10.454], [7.486, 5.762, 8.504], [6.693, 7.176, 8.391], [5.198, 10.013, 5.867], [8.999, 0.213, 9.538], [8.448, 8.192, 6.303], [7.68, 5.251, 10.038], [7.444, 6.484, 12.422], [10.499, 6.681, 5.903], [5.989, 3.708, 5.18], [3.711, 3.482, 9.999], [0.67, 7.9, 10.185], [3.377, 1.341, 7.12], [0.404, 9.698, 11.992], [1.363, 6.176, 6.642], [9.64, 0.223, 12.402], [5.959, 2.256, 5.93], [2.561, 9.686, 10.384], [1.162, 3.162, 7.006], [6.44, 9.789, 6.888], [9.097, 4.554, 12.297], [1.142, 6.407, 9.823], [0.117, 10.416, 9.473], [8.837, 1.728, 7.15], [5.156, 6.067, 5.81], [8.263, 9.516, 8.706], [6.666, 4.734, 7.55], [5.213, 7.354, 9.008], [0.098, 5.098, 12.053], [4.788, 8.552, 5.264], [4.653, 9.947, 12.111], [4.915, 5.82, 9.506], [4.737, 2.256, 7.03], [8.61, 0.173, 11.113], [1.644, 3.34, 8.561], [6.424, 5.077, 5.956], [3.759, 8.973, 11.196], [9.019, 10.317, 13.805], [2.086, 1.662, 13.631], [1.141, 3.952, 12.531], [8.926, 6.031, 7.821], [8.643, 1.626, 8.758], [3.774, 10.405, 6.536], [4.909, 9.699, 13.684], [7.707, 5.03, 11.636], [4.245, 7.67, 7.767], [7.83, 5.786, 5.455], [4.877, 8.355, 10.202], [1.404, 4.589, 6.319], [0.379, 6.546, 12.771], [0.964, 9.453, 10.466], [8.938, 6.659, 6.31], [8.978, 0.225, 6.538], [10.233, 1.726, 12.433], [2.813, 1.052, 8.617], [0.086, 5.363, 10.446], [2.53, 2.415, 9.568], [1.832, 1.952, 10.939], [3.866, 5.044, 10.456], [6.592, 4.002, 12.172], [8.029, 9.513, 7.096], [0.236, 4.281, 20.184], [9.167, 1.334, 23.352], [3.919, 9.167, 22.251], [0.42, 7.728, 23.776], [5.668, 1.332, 23.353], [9.433, 9.91, 15.737], [9.167, 6.583, 23.351], [7.494, 0.075, 16.212], [2.169, 8.05, 21.959], [7.416, 9.17, 22.254], [2.168, 6.58, 23.348], [4.121, 1.375, 19.973], [0.414, 5.287, 23.718], [0.418, 3.916, 22.25], [8.695, 7.363, 19.784], [7.413, 5.29, 23.724], [1.797, 5.441, 19.65], [1.834, 4.109, 18.132], [7.419, 2.482, 23.778], [8.875, 5.672, 18.385], [5.668, 2.802, 21.963], [7.441, 1.149, 19.641], [7.419, 7.731, 23.779], [3.917, 7.728, 23.777], [7.416, 3.92, 22.252], [4.073, 6.362, 16.404], [5.773, 2.32, 19.5], [7.152, 9.991, 18.256], [0.33, 9.575, 20.015], [2.168, 2.8, 21.957], [3.916, 2.479, 23.777], [2.291, 10.399, 15.741], [7.413, 0.04, 23.727], [9.156, 0.08, 21.767], [0.012, 5.688, 16.226], [2.917, 9.049, 19.388], [0.42, 2.478, 23.776], [2.163, 0.076, 21.766], [1.106, 8.422, 18.442], [7.347, 5.859, 15.872], [2.201, 0.874, 17.68], [2.156, 5.269, 16.344], [6.355, 3.09, 15.71], [5.686, 3.959, 18.123], [9.262, 10.394, 17.992], [0.418, 9.166, 22.25], [9.166, 8.054, 21.963], [5.663, 0.079, 21.767], [0.414, 0.037, 23.72], [3.918, 3.917, 22.25], [2.164, 5.326, 21.765], [7.756, 9.145, 20.114], [7.31, 3.854, 20.103], [5.668, 6.58, 23.352], [5.662, 5.329, 21.765], [2.453, 0.517, 19.678], [8.104, 7.991, 17.914], [0.786, 1.676, 19.607], [3.918, 0.037, 23.722], [2.216, 6.494, 14.669], [5.669, 8.053, 21.963], [3.887, 4.074, 15.967], [9.155, 5.33, 21.766], [4.096, 7.753, 17.963], [9.49, 0.754, 19.716], [9.167, 2.804, 21.963], [2.168, 1.33, 23.35], [0.83, 2.378, 17.454], [3.917, 5.286, 23.721], [4.005, 6.544, 19.706], [7.056, 6.515, 20.243], [0.354, 6.968, 19.707], [7.006, 6.946, 14.171], [3.496, 9.418, 14.401], [2.082, 6.638, 17.986], [5.469, 9.072, 17.824], [8.51, 7.809, 14.996], [1.648, 7.77, 13.56], [5.666, 5.396, 14.242], [5.59, 5.45, 19.648], [2.98, 7.939, 12.193], [-0.176, 8.26, 16.862], [2.571, 8.857, 16.914], [4.441, 3.087, 13.512], [3.141, 2.736, 14.757], [9.047, 6.676, 16.692], [5.504, 4.976, 16.462], [5.912, 1.349, 15.868], [9.055, 4.078, 19.309], [0.352, 0.787, 16.001], [1.552, 3.353, 15.739], [4.268, 4.026, 20.167], [0.89, 9.101, 14.636], [5.838, 6.344, 17.931], [3.918, 1.283, 15.732], [9.454, 2.661, 18.228], [5.799, 1.195, 17.778], [5.811, 8.314, 13.965]]}, "run_times": ["melt and quench of 2 cells with the learned potential PET-MAD, 64 runs (170 atoms): 2,083 to 6,668 s each on 4 vCPUs (AMD EPYC, Intel Xeon).", "r²SCAN relaxation, 128 runs (170 atoms): 102 to 1,479 s each on 16 vCPUs (AMD EPYC, Intel Xeon).", "HSE06 single point, 4 runs (170 atoms): 487 to 857 s each on 16 vCPUs (AMD EPYC, Intel Xeon)."]}